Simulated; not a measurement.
{"material": "amorphous SiO₂/largely crystalline HfO₂ with an oxide layer of 75% Ce and 25% Sc", "family": "dipole layers between amorphous silica and largely crystalline hafnia", "design": {"dopant": "Ce", "codopant": "Sc", "share": 25}, "added_cations_1e14_per_cm2": {"Ce": 5.44, "Sc": 1.81}, "method": "Learned potentials made this structure. NEP89 quenched the two films, and PET-MAD relaxed them, and then, with every mass set to 25 u, melted the middle of the stack at 5000 K, held it at 3200 K for 4.5 ps, cooled it to 1400 K in 9 ps and then to 100 K, and relaxed it. r²SCAN at 500 eV (PAW, Γ point, dipole correction) then relaxed it for up to 12 steps, towards 0.12 eV/Å. Atoms tagged 0 stayed where the potentials put them, and those tagged 2 moved as one body. The undoped stacks' and crystalline oxides' values were calculated beforehand in the DFT code, with the same PAW files. A threshold shift is the vacuum step of a blank, which is the same stack with a layer of HfO₂, less this stack's.", "check_against_measurements": "This method missed its check: for six elements, differences between mean shifts were 0.32 V off, where 0.25 was allowed and predicting no change gives 0.44. That supports a large change's direction, and not its size. The other quantities are unchecked. No measured shift was compared for Ce. Measured with Sc alone, in other stacks: −0.05 V for a whole film of its oxide, with fixed charge taken out (Adachi et al., ECS Transactions 11(4), 157, 2007).", "limits": "There is no silicon channel, gate metal or fixed charge, and the layer was put at the interface by hand. The potentials have no explicit long-range electrostatics. PET-MAD's energies favour large dipoles more than r²SCAN's do, so it probably exaggerates differences between layers. The slab's free faces can set its gap. The melt's height is fixed by an assumed volume for each oxide, which the added thickness mostly repeats.", "note": "This is one small glass. Its step scatters from glass to glass by 0.6 to 1.2 V, depending on the layer, so only the mean of many is a prediction. A state's shares are as the DFT code divides it among the atoms, and another division would give other shares.", "zero_of_the_shifts": "The blank only adds HfO₂ to HfO₂, which should shift nothing, yet its vacuum step lies 0.26 ± 0.05 V from that of the stack with no layer, for an unknown cause. So the zero of these shifts is unsure by about that much, and those from the blank were mostly more negative than the measured ones.", "threshold_shift_of_all_cells_V": {"mean": -0.376, "standard_error": 0.057, "cells": 125, "mean_from_the_stack_with_no_layer": -0.111}, "r2SCAN": {"vacuum_step_hafnia_less_silica_eV": 0.269, "slab_gap_eV": 0.309, "highest_filled_state_shares": {"O": 0.95, "Si": 0.0, "Hf": 0.04, "Ce": 0.01, "Sc": 0.0}, "lowest_empty_state_shares": {"O": 0.04, "Si": 0.0, "Hf": 0.0, "Ce": 0.96, "Sc": 0.0}, "threshold_shift_V": -1.036, "largest_force_left_eV_per_angstrom": 1.178, "dopants": {"Ce": {"effective_coordination_number": 5.67, "oxygen_bond_angstrom": 2.231, "share_of_its_oxygens_on_Si": 0.46, "share_of_its_oxygens_on_Hf": 0.5}, "Sc": {"effective_coordination_number": 5.34, "oxygen_bond_angstrom": 2.114, "share_of_its_oxygens_on_Si": 0.3, "share_of_its_oxygens_on_Hf": 0.7}}, "Si_O_Si_bridges": 42, "oxygens_on_one_Si": 13, "O_O_bonds": 0}, "structure_from_the_learned_potentials": {"cell_angstrom": [10.5, 10.5, 29.0], "elements": "O Si Si O O Si Si O O Si O O O O O O Si Si O O O O O Si O O O O O Si O O Si Si Si O O O O O Si O Si O O Si O Si O O O O O O Si Si Si O Si O Si O O O O O Si Si Si O O O O O Hf O O O O O Hf O Hf O Hf O O O O Hf O O O O O Hf O Hf Hf O Hf O O Hf Hf O O O O Hf O O Hf O O Hf Hf O Hf Hf O Hf Hf O O O Hf O O O O Hf O Hf O O Hf Hf O O O O O O O O Ce O Sc O O Sc O O O Ce O O Ce Ce O O Ce O O O Ce", "tags": "10001001011011011111001100001111101001110010110010011001110010110010011122221221212122121122222112222121121211221221121211111121211221122211111111111111111111111111111", "positions_angstrom": [[9.922, 3.454, 9.772], [0.858, 0.258, 6.471], [0.683, 7.931, 6.123], [0.767, 7.976, 7.753], [5.576, 1.24, 11.906], [5.648, 7.048, 6.377], [1.409, 3.101, 6.536], [4.166, 6.229, 12.838], [6.904, 7.275, 5.325], [1.918, 1.86, 12.297], [9.794, 0.896, 11.992], [8.52, 2.298, 7.998], [1.044, 2.35, 13.548], [3.333, 2.954, 18.075], [2.857, 6.079, 7.843], [2.024, 0.285, 11.966], [10.32, 7.291, 12.859], [4.88, 1.445, 13.371], [9.858, 6.61, 11.429], [1.844, 8.874, 10.082], [10.346, 3.455, 6.278], [1.143, 9.414, 5.589], [9.022, 7.636, 13.809], [9.018, 0.184, 10.803], [4.306, 6.373, 5.722], [8.108, 4.556, 6.777], [7.948, 8.412, 7.41], [8.141, 2.042, 5.525], [7.864, 9.687, 11.401], [8.428, 2.878, 9.463], [7.352, 7.23, 10.728], [1.561, 5.002, 9.8], [4.073, 7.402, 11.748], [8.178, 8.204, 5.789], [6.721, 8.698, 10.835], [1.36, 10.481, 7.994], [1.685, 6.778, 5.595], [1.711, 2.58, 10.821], [6.326, 9.381, 9.398], [2.942, 8.377, 12.329], [8.206, 0.493, 6.079], [6.148, 6.028, 7.526], [7.202, 4.387, 12.889], [6.993, 0.261, 7.174], [8.02, 3.262, 13.723], [1.765, 9.232, 11.689], [1.627, 2.932, 8.123], [8.802, 3.104, 6.602], [9.954, 9.87, 9.659], [5.395, 8.51, 7.107], [6.852, 3.969, 9.028], [8.087, 4.803, 11.551], [3.658, 6.728, 10.308], [9.749, 0.4, 6.593], [2.838, 5.842, 6.249], [1.07, 3.465, 9.615], [8.508, 6.123, 10.699], [5.355, 8.409, 11.627], [6.639, 9.308, 7.842], [1.596, 1.596, 5.903], [9.209, 8.664, 15.093], [2.412, 4.269, 5.963], [3.476, 2.254, 12.767], [8.016, 1.564, 10.295], [9.667, 7.594, 5.6], [8.064, 9.692, 5.084], [3.059, 5.541, 9.377], [0.899, 9.18, 8.844], [7.376, 5.182, 8.094], [8.538, 5.82, 9.071], [7.841, 4.921, 16.369], [4.015, 4.229, 9.521], [4.548, 6.604, 22.105], [4.217, 8.353, 23.916], [3.069, 10.103, 23.49], [7.026, 4.854, 23.869], [8.447, 4.828, 19.963], [9.47, 8.356, 23.913], [7.069, 10.107, 21.91], [3.12, 4.838, 19.993], [0.405, 1.354, 22.383], [5.209, 8.339, 16.391], [5.662, 4.853, 22.391], [8.498, 8.369, 19.994], [3.072, 3.103, 23.487], [1.774, 4.859, 23.866], [6.625, 5.516, 13.904], [7.075, 6.598, 21.908], [8.707, 3.036, 18.133], [7.406, 10.093, 19.757], [4.545, 3.104, 22.097], [4.543, 10.106, 22.105], [9.796, 6.607, 22.1], [1.773, 1.354, 23.856], [9.47, 4.859, 23.916], [2.114, 10.094, 19.774], [3.198, 1.361, 20.07], [8.325, 6.604, 23.493], [5.66, 1.356, 22.394], [9.468, 1.349, 23.911], [8.323, 3.105, 23.498], [0.757, 3.118, 18.301], [1.82, 3.108, 21.903], [2.07, 3.056, 19.821], [6.049, 10.168, 15.917], [7.075, 3.104, 21.912], [5.224, 1.38, 16.598], [9.796, 3.108, 22.108], [0.652, 1.364, 20.187], [9.967, 1.285, 18.387], [9.789, 10.104, 22.095], [7.028, 8.353, 23.862], [9.874, 4.867, 18.441], [1.82, 10.101, 21.902], [1.824, 6.603, 21.903], [7.402, 3.071, 19.811], [7.385, 6.609, 19.812], [4.214, 1.358, 23.915], [4.697, 8.379, 18.501], [3.072, 6.603, 23.491], [0.823, 6.598, 18.126], [4.674, 1.329, 18.56], [2.053, 6.632, 19.755], [6.102, 6.668, 18.227], [0.6, 4.897, 20.182], [7.596, 1.061, 15.49], [0.41, 4.858, 22.388], [6.041, 3.066, 18.31], [1.776, 8.356, 23.86], [8.5, 1.326, 19.957], [0.662, 8.301, 20.187], [8.323, 10.103, 23.492], [7.026, 1.358, 23.87], [9.972, 8.374, 18.453], [5.933, 8.36, 20.205], [4.216, 4.849, 23.91], [0.409, 8.357, 22.385], [5.658, 8.355, 22.391], [0.028, 4.708, 16.41], [0.792, 10.085, 18.266], [5.947, 4.883, 20.25], [3.575, 10.109, 18.265], [10.447, 1.766, 16.251], [6.114, 10.078, 18.18], [5.806, 3.957, 12.074], [5.337, 2.707, 14.324], [9.538, 1.525, 14.155], [8.767, 6.643, 18.224], [1.329, 3.207, 16.36], [8.803, 10.08, 18.149], [4.988, 0.09, 14.22], [0.989, 6.274, 15.814], [5.945, 1.32, 20.224], [3.471, 6.712, 18.169], [0.815, 6.494, 13.824], [5.185, 2.752, 10.501], [10.159, 7.974, 16.23], [3.2, 8.345, 20.021], [4.601, 4.862, 18.388], [6.877, 2.986, 16.111], [9.836, 10.034, 14.584], [2.485, 4.746, 15.47], [4.194, 4.637, 14.164], [7.676, 8.784, 15.64], [5.235, 4.864, 16.156], [0.396, 8.72, 12.332], [6.804, 6.606, 16.002]]}, "structure_after_r2SCAN": {"cell_angstrom": [10.5, 10.5, 29.0], "elements": "O Si Si O O Si Si O O Si O O O O O O Si Si O O O O O Si O O O O O Si O O Si Si Si O O O O O Si O Si O O Si O Si O O O O O O Si Si Si O Si O Si O O O O O Si Si Si O O O O O Hf O O O O O Hf O Hf O Hf O O O O Hf O O O O O Hf O Hf Hf O Hf O O Hf Hf O O O O Hf O O Hf O O Hf Hf O Hf Hf O Hf Hf O O O Hf O O O O Hf O Hf O O Hf Hf O O O O O O O O Ce O Sc O O Sc O O O Ce O O Ce Ce O O Ce O O O Ce", "tags": "10001001011011011111001100001111101001110010110010011001110010110010011122221221212122121122222112222121121211221221121211111121211221122211111111111111111111111111111", "positions_angstrom": [[9.9, 3.589, 9.657], [0.858, 0.258, 6.471], [0.683, 7.931, 6.123], [0.767, 7.976, 7.753], [5.029, 1.074, 11.472], [5.648, 7.048, 6.377], [1.409, 3.101, 6.536], [4.181, 6.063, 12.728], [6.904, 7.275, 5.325], [1.363, 1.591, 12.205], [10.112, 0.975, 11.707], [8.52, 2.298, 7.998], [0.681, 2.151, 13.586], [2.377, 2.506, 17.34], [2.857, 6.079, 7.843], [1.966, 0.061, 11.972], [10.462, 6.937, 12.702], [4.376, 1.245, 12.988], [10.106, 6.171, 11.281], [1.89, 8.788, 10.006], [10.346, 3.455, 6.278], [1.143, 9.414, 5.589], [9.01, 7.188, 13.403], [9.118, 0.24, 10.683], [4.306, 6.373, 5.722], [8.108, 4.556, 6.777], [7.948, 8.412, 7.41], [8.141, 2.042, 5.525], [7.931, 9.858, 11.416], [8.42, 2.96, 9.453], [7.791, 7.379, 10.738], [1.69, 4.925, 9.872], [4.232, 7.274, 11.684], [8.178, 8.204, 5.789], [6.911, 8.702, 10.858], [1.36, 10.481, 7.994], [1.685, 6.778, 5.595], [1.47, 2.424, 10.75], [6.431, 9.344, 9.417], [3.104, 8.276, 12.194], [8.206, 0.493, 6.079], [6.148, 6.028, 7.526], [7.029, 4.215, 12.566], [6.993, 0.261, 7.174], [7.71, 2.97, 13.33], [1.831, 9.02, 11.631], [1.627, 2.932, 8.123], [8.802, 3.104, 6.602], [9.949, 9.822, 9.575], [5.395, 8.51, 7.107], [6.852, 3.969, 9.028], [7.998, 4.684, 11.288], [3.844, 6.633, 10.214], [9.749, 0.4, 6.593], [2.838, 5.842, 6.249], [1.039, 3.456, 9.596], [8.649, 6.033, 10.621], [5.583, 8.192, 11.614], [6.639, 9.308, 7.842], [1.596, 1.596, 5.903], [8.823, 8.309, 14.594], [2.412, 4.269, 5.963], [2.974, 2.112, 12.684], [8.081, 1.617, 10.29], [9.667, 7.594, 5.6], [8.064, 9.692, 5.084], [3.127, 5.493, 9.328], [0.899, 9.18, 8.844], [7.376, 5.182, 8.094], [8.555, 5.836, 8.986], [7.511, 4.528, 16.065], [4.039, 4.146, 9.258], [3.722, 6.255, 21.49], [3.392, 8.005, 23.301], [2.243, 9.755, 22.875], [6.2, 4.505, 23.255], [7.627, 4.527, 19.102], [8.645, 8.008, 23.298], [6.243, 9.759, 21.296], [2.327, 4.519, 19.171], [-0.421, 1.006, 21.769], [4.681, 7.997, 15.76], [4.836, 4.505, 21.777], [7.652, 8.01, 19.461], [2.246, 2.755, 22.873], [0.948, 4.511, 23.251], [6.588, 5.382, 13.539], [6.249, 6.249, 21.294], [7.744, 2.488, 17.472], [6.571, 9.751, 19.195], [3.719, 2.755, 21.482], [3.718, 9.758, 21.491], [8.97, 6.259, 21.486], [0.947, 1.006, 23.241], [8.644, 4.511, 23.302], [1.33, 9.737, 19.175], [2.363, 1.036, 19.413], [7.499, 6.256, 22.878], [4.834, 1.008, 21.78], [8.642, 1.001, 23.297], [7.497, 2.756, 22.884], [-0.214, 2.863, 17.743], [0.994, 2.759, 21.289], [1.165, 2.765, 19.222], [5.554, 9.832, 15.396], [6.249, 2.756, 21.297], [4.635, 1.035, 16.014], [8.97, 2.76, 21.493], [-0.161, 1.041, 19.604], [9.138, 0.929, 17.91], [8.963, 9.756, 21.48], [6.203, 8.005, 23.247], [8.919, 4.509, 17.468], [0.994, 9.753, 21.288], [0.998, 6.255, 21.289], [6.502, 2.781, 19.219], [6.449, 6.26, 19.191], [3.388, 1.01, 23.301], [3.86, 8.042, 17.815], [2.246, 6.254, 22.876], [-0.251, 6.172, 17.708], [3.846, 0.967, 17.926], [1.139, 6.232, 19.199], [5.085, 6.262, 17.64], [-0.136, 4.514, 19.679], [7.083, 0.699, 15.022], [-0.416, 4.51, 21.774], [5.117, 2.789, 17.716], [0.95, 8.008, 23.246], [7.652, 1.0, 19.433], [-0.142, 7.972, 19.612], [7.497, 9.755, 22.877], [6.2, 1.01, 23.256], [9.115, 8.079, 17.942], [5.075, 8.014, 19.558], [3.39, 4.501, 23.296], [-0.417, 8.009, 21.77], [4.832, 8.007, 21.777], [-0.289, 4.459, 15.77], [-0.062, 9.755, 17.747], [5.141, 4.524, 19.639], [2.736, 9.763, 17.597], [9.787, 1.386, 15.839], [5.272, 9.7, 17.594], [5.688, 3.763, 11.654], [5.028, 2.502, 13.809], [9.033, 1.194, 13.893], [7.687, 6.569, 17.438], [0.804, 2.811, 15.848], [7.933, 9.756, 17.576], [4.538, -0.167, 13.708], [0.85, 6.092, 15.791], [5.097, 0.972, 19.583], [2.329, 6.458, 17.165], [0.977, 6.248, 13.721], [5.132, 2.584, 10.085], [9.674, 7.742, 15.848], [2.385, 7.916, 19.3], [3.661, 4.5, 17.485], [6.327, 2.642, 15.694], [9.423, 9.674, 14.035], [2.282, 4.334, 15.379], [3.607, 4.301, 13.744], [7.214, 8.394, 14.92], [4.858, 4.529, 15.518], [0.482, 8.392, 12.186], [6.313, 6.351, 15.577]]}, "run_times": ["melt and quench of 2 cells with the learned potential PET-MAD, 64 runs (167 atoms): 2,553 to 7,236 s each on 4 vCPUs (AMD EPYC, Intel Xeon).", "r²SCAN relaxation, 128 runs (167 atoms): 514 to 8,829 s each on 16 vCPUs (AMD EPYC, Intel Xeon).", "HSE06 single point, 4 runs (167 atoms): 463 to 1,348 s each on 16 vCPUs (AMD EPYC, Intel Xeon)."]}